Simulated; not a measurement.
{"formula": "MgRh2Cu", "space_group": "P4/mmm", "property": "Bader charges", "method": {"name": "r²SCAN, with Bader's analysis of the density", "program": "our DFT code", "known_error": "In our tests on over 100 crystals, our DFT code's and VASP's mean charges of an element differed by 0.01 e in the median, and by about 0.3 e at most, in perchlorates, where our DFT code's match a calculation with all the electrons."}, "notes": ["A Bader charge is not an oxidation state: in a salt it's usually smaller, and in an alloy it also counts how the atoms share the space.", "Our own script averages the atoms' charges, and gives any maximum of the density on a bond between two like atoms of a non-metal or metalloid to those atoms.", "Electrons between the atoms, as in an electride, count as an atom's unless the density has a maximum there."], "caution": "The crystal's structure or ground state is in some doubt; see the notes after the results.", "values": {"mean_charges_e": {"Mg": 1.6, "Rh": -0.83, "Cu": 0.07}, "mean_basin_volumes_Å3": {"Mg": 4.8, "Rh": 18.9, "Cu": 11.6}}, "structure": {"cell": {"a": 4.211, "c": 3.062}, "sites": [["Mg", "1a", 0, 0, 0], ["Rh", "2e", 0, 0.5, 0.5], ["Cu", "1c", 0.5, 0.5, 0]], "relaxed_in": "r²SCAN", "starting_structure": "a calculated one from the Alexandria database"}, "ground_state": {"method": "r²SCAN", "program": "our DFT code", "energy_above_hull_meV_per_atom": 80, "magnetic_order": "ferromagnetic"}, "notes_on_the_results": {"notes": ["The remaining notes are on the crystal's structure and ground state.", "DFT often gives a metal weak moments that the real one lacks, so this one's may not be real.", "The ground state leaves out spin–orbit coupling, which is strong on Rh, and can change or remove the moments, and with them the order and any gap."]}, "run_times": {"this_property": ["Our DFT code, r²SCAN single point with Bader charges (4 atoms, 3,630 k-points, spin-polarised): 56 s on 4 vCPUs (Intel Xeon)."]}}